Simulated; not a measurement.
{"formula": "Hf2ON2", "space_group": "P1", "property": "band gap", "method": {"name": "HSE06, without phonons or spin–orbit coupling, but for the values that name the coupling", "program": "dft", "known_error": "In our tests on 150 semiconductors to which it gave 1 to 4 eV, HSE06 missed the measured gap by 0.3 eV on average, and was up to about 1 eV too narrow in ionic ones."}, "notes": ["HSE06's band edges were sought on its k-mesh, at points where the ground state's bands lie at or near their edges, and where its own levels pointed to a narrower gap. So a place that symmetry doesn't fix is usually taken from those bands, and is only rough.", "The change that spin–orbit coupling makes to the gap is from HSE06 made self-consistent with it.", "Coordinates of k are in the reciprocal axes of the conventional cell."], "values": {"band_gap_eV": 3.16, "gap_type": "indirect", "valence_top_at": "near k = (0.47, −0.47, 0.4)", "conduction_bottom_at": "Γ", "least_direct_gap_eV": 3.27, "least_direct_gap_at": "Γ", "band_gap_with_spin_orbit_eV": 3.15, "least_direct_gap_with_spin_orbit_eV": 3.26}, "structure": {"cell": {"a": 8.683, "b": 8.705, "c": 8.712, "alpha": 109.57, "beta": 109.33, "gamma": 109.35}, "sites": [["Hf", "1a", 0, 0, 0], ["Hf", "1a", 0.0003, 0.4916, 0.4921], ["Hf", "1a", 0.0369, 0.7438, 0.2164], ["Hf", "1a", 0.2193, 0.9604, 0.6694], ["Hf", "1a", 0.2466, 0.1957, 0.4626], ["Hf", "1a", 0.2621, 0.709, 0.9718], ["Hf", "1a", 0.2957, 0.469, 0.247], ["Hf", "1a", 0.4788, 0.6843, 0.717], ["Hf", "1a", 0.5048, 0.4331, 0.934], ["Hf", "1a", 0.5065, 0.9269, 0.4266], ["Hf", "1a", 0.5469, 0.2432, 0.2115], ["Hf", "1a", 0.7193, 0.9617, 0.1769], ["Hf", "1a", 0.7478, 0.7153, 0.4523], ["Hf", "1a", 0.7673, 0.216, 0.962], ["Hf", "1a", 0.79, 0.4543, 0.7489], ["Hf", "1a", 0.9704, 0.184, 0.7107], ["O", "1a", 0.0179, 0.7496, 0.9455], ["O", "1a", 0.2104, 0.4401, 0.4549], ["O", "1a", 0.2755, 0.7613, 0.7341], ["O", "1a", 0.2937, 0.2071, 0.2332], ["O", "1a", 0.4782, 0.1553, 0.9281], ["O", "1a", 0.5274, 0.4521, 0.6781], ["O", "1a", 0.7383, 0.4704, 0.4967], ["O", "1a", 0.9931, 0.9317, 0.7363], ["N", "1a", 0.026, 0.4436, 0.721], ["N", "1a", 0.0301, 0.253, 0.9959], ["N", "1a", 0.2245, 0.2214, 0.703], ["N", "1a", 0.2389, 0.6622, 0.1839], ["N", "1a", 0.3023, 0.9864, 0.4774], ["N", "1a", 0.4758, 0.9847, 0.1961], ["N", "1a", 0.4913, 0.6747, 0.9689], ["N", "1a", 0.5161, 0.479, 0.1885], ["N", "1a", 0.5269, 0.72, 0.5061], ["N", "1a", 0.7078, 0.1802, 0.6895], ["N", "1a", 0.7224, 0.9386, 0.9143], ["N", "1a", 0.7707, 0.95, 0.4288], ["N", "1a", 0.7838, 0.4858, 0.0023], ["N", "1a", 0.8016, 0.2511, 0.2367], ["N", "1a", 0.9848, 0.6998, 0.4229], ["N", "1a", 0.9875, 0.9756, 0.2339]], "relaxed_in": "r²SCAN", "starting_structure": "a calculated one from the Materials Project"}, "ground_state": {"method": "r²SCAN", "program": "dft", "energy_above_hull_meV_per_atom": 1, "band_gap_eV": 2.44, "band_gap_with_spin_orbit_eV": 2.42, "magnetic_order": "none"}, "run_times": {"this_property": ["HSE06 single point with band energies (40 atoms, 3×3×3 k-mesh, bands at 9 k-points): 3.8 min on 32 vCPUs (AMD EPYC).", "HSE06 single point with band energies (40 atoms, 8 k-points, bands at 1 k-point): 1.7 min on 16 vCPUs (AMD EPYC).", "HSE06+SOC single point with band energies (40 atoms, 8 k-points, bands at 1 k-point): 30 min on 8 vCPUs (AMD EPYC).", "Together these used 6.4 vCPU-hours."]}}